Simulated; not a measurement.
{"formula": "ZnMnSiO5", "space_group": "P-1", "property": "Bader charges", "method": {"name": "r²SCAN+U (U = 1.7 eV on Mn), with Bader's analysis of the density", "program": "our DFT code", "known_error": "In our tests on over 100 crystals, our DFT code's and VASP's mean charges of an element differed by 0.01 e in the median, and by about 0.3 e at most, in perchlorates, where our DFT code's match a calculation with all the electrons."}, "notes": ["Sites are numbered by element in the order of the structure's list, and are given only where an element's atoms differ by 0.05 e or more.", "A Bader charge is not an oxidation state: in a salt it's usually smaller, and in an alloy it also counts how the atoms share the space.", "Our own script averages the atoms' charges, and gives any maximum of the density on a bond between two like atoms of a non-metal or metalloid to those atoms.", "The remaining notes are on the crystal's structure and ground state.", "In our tests on oxides, the gap in r²SCAN with a U missed measured ones by 0.5 eV on average, and was about as often too wide as too narrow.", "r²SCAN+U can choose the wrong magnetic order, or give one to a crystal that really has none."], "caution": "The crystal's structure or ground state is in some doubt; see the notes after the results.", "values": {"mean_charges_e": {"Zn": 1.4, "Mn": 2.09, "Si": 3.32, "O": -1.36}, "charges_of_unlike_sites_e": {"O1": -1.09, "O2": -1.43, "O3": -1.44, "O4": -1.41, "O5": -1.44}, "mean_basin_volumes_Å3": {"Zn": 10.1, "Mn": 6.5, "Si": 2.8, "O": 12.6}}, "structure": {"cell": {"a": 5.119, "b": 5.305, "c": 6.939, "alpha": 106.25, "beta": 106.08, "gamma": 102.44}, "sites": [["Zn", "2i", 0.2966, 0.6704, 0.2685], ["Mn", "1a", 0, 0, 0], ["Mn", "1b", 0, 0, 0.5], ["Si", "2i", 0.3161, 0.6623, 0.7622], ["O", "2i", 0.1167, 0.9537, 0.2636], ["O", "2i", 0.0669, 0.6583, 0.8691], ["O", "2i", 0.2504, 0.7984, 0.5773], ["O", "2i", 0.3153, 0.3434, 0.6496], ["O", "2i", 0.3719, 0.2036, 0.0523]], "relaxed_in": "r²SCAN+U (U = 1.7 eV on Mn)", "starting_structure": "a calculated one from the Alexandria database"}, "ground_state": {"method": "r²SCAN+U", "program": "our DFT code", "energy_above_hull_meV_per_atom": 76, "magnetic_order": "antiferromagnetic"}, "notes_on_the_results": {"notes": ["The remaining notes are on the crystal's structure and ground state.", "The crystal's relaxation moved far from the starting structure."]}, "run_times": {"this_property": ["Our DFT code, r²SCAN+U single point with Bader charges (32 atoms, 140 k-points, spin-polarised): 88 s on 16 vCPUs (AMD EPYC)."]}}